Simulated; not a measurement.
{"formula": "Mg2NiAs2", "space_group": "P6_3/mmc", "property": "plasma frequency and Fermi velocity", "method": {"name": "r²SCAN", "program": "The DFT code and BoltzTraP2 26.3.1", "known_error": "In our tests on 28 metals, its plasma frequencies missed the measured ones by 13% in the median and were mostly too high, most of all in the magnets Fe and FeSn, at 1.7 and 2.6 times the measured."}, "notes": ["BoltzTraP2 interpolated the bands from 120 irreducible k-points. The sums over the Fermi surface are at 300 K, without spin–orbit coupling. The plasma frequency is Drude's, unscreened. All electrons are taken to have one mean free path λ, which isn't calculated. Correlations that make electrons heavier are left out."], "values": {"plasma_frequency_eV": 3.51, "rms_fermi_velocity_1e5_m_per_s": 3.5, "resistivity_times_mean_free_path_1e-16_ohm_m2": 17.2, "lowest_plasma_frequency_eV": 3.35, "highest_plasma_frequency_eV": 3.58, "resistivity_times_mean_free_path_along_best_axis_1e-16_ohm_m2": 16.1, "resistivity_times_mean_free_path_along_worst_axis_1e-16_ohm_m2": 17.9}, "structure": {"cell": {"a": 4.083, "c": 11.82}, "sites": [["Mg", "4f", "1/3", "2/3", 0.6074], ["Ni", "2b", 0, 0, 0.25], ["As", "2a", 0, 0, 0], ["As", "2c", "1/3", "2/3", 0.25]], "relaxed_in": "r²SCAN", "starting_structure": "a calculated one from the Alexandria database"}, "ground_state": {"method": "r²SCAN", "program": "dft", "energy_above_hull_meV_per_atom": 135, "magnetic_order": "none"}, "notes_on_the_results": {"notes": ["The plasma frequency is 3.58 eV in the ab plane and 3.35 along c, with a root mean square of 3.51. On their own k-mesh, these sums have 0.66 states per eV and atom at the Fermi level.", "The resistivity times λ is 17.9 × 10⁻¹⁶ Ω m² in the ab plane and 16.1 along c, with a harmonic mean of 17.2."]}, "run_times": {"this_property": ["r²SCAN single point with band energies (10 atoms, 400 k-points, bands at 57 k-points): 22 s on 4 vCPUs (Intel Xeon).", "r²SCAN single point with band energies, 2 runs (10 atoms, 400 k-points): 7 s (bands at 120 k-points) and 13 s (bands at 320 k-points) on 16 vCPUs (AMD EPYC).", "BoltzTraP2, band interpolation and Boltzmann transport, 2 runs (10 atoms, 6 bands): 6 s (57 irreducible k-points) and 6 s (120 irreducible k-points) on 4 vCPUs (AMD EPYC).", "Together these used 7.6 vCPU-minutes."]}}